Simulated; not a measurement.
{"formula": "Li2FeSiO4", "space_group": "P2_1/c", "property": "lattice thermal conductivity", "of": {"temperature_K": 300}, "method": {"name": "the phonons' Boltzmann equation with three-phonon, four-phonon and isotope scattering but none by spins, and wave-like tunnelling between branches, on forces from r²SCAN+U", "program": "The DFT code, phono3py 4.13 and FourPhonon 1.3, with our own scripts for the force constants", "known_error": "In our test of r²SCAN near 300 K on 44 crystals that are bonded in three dimensions, it lay typically 13% above single crystals' measured values and 50% above polycrystals', and one in ten was off by a factor of 2. None of those was a metal or a magnet, or held hydrogen."}, "notes": ["The crystal is taken as perfectly ordered, and any mixing of its elements on one kind of site, as in a solid solution, would usually lower the conductivity, and greatly if their masses differ widely.", "The conductivity is a mean over directions, for the perfect lattice as it is at 0 K, whether or not that survives to this temperature.", "The force constants were fitted to the forces in 36 randomly displaced supercells, with Born charges found by perturbation theory with PBEsol+U, on the crystal as relaxed in that, with a U of 3.5 eV on Fe.", "The strongest bonds set the cubic forces' share, which says little of a loosely held atom.", "The carriers' medians are weighted by the heat that each mode carries, and that of the free path needn't be the product of the other two. These medians follow whichever modes still carry the heat, so more scattering can raise them.", "Branches are counted from the lowest at each wavevector.", "The phonons' mesh has 135 wavevectors, and a listed mode's share of the heat is that of all its equivalent wavevectors together. The modes nearest Γ also stand for the longer waves that the mesh misses, so their shares, and those of the lowest frequencies, depend on the mesh.", "Tunnelling between branches is in the conductivity, and is left out of the shares of the heat and of the medians.", "An element's sites are numbered in the order in which the structure lists them.", "The heat capacity and the diffusivity too are the vibrations' alone.", "Wavevectors q are in the reciprocal axes of the conventional cell.", "The remaining notes are on the crystal's structure and ground state.", "In our tests on oxides, the gap in r²SCAN with a U missed measured ones by 0.5 eV on average, and was about as often too wide as too narrow.", "r²SCAN+U can choose the wrong magnetic order, or give one to a crystal that really has none."], "caution": "The crystal's structure or ground state is in some doubt; see the notes after the results.", "values": {"conductivity_W_per_m_K": 8.9, "conductivity_by_axis_W_per_m_K": {"a": 10, "b": 8.0, "c": 7.4}, "principal_conductivities_W_per_m_K": [7.3, 8.0, 11], "isotopically_pure_conductivity_W_per_m_K": 8.9, "conductivity_in_100_nm_grains_W_per_m_K": 5.0, "conductivity_by_axis_within_one_100_nm_grain_W_per_m_K": {"a": 5.9, "b": 4.2, "c": 3.6}, "frequency_below_which_heat_is_carried_in_100_nm_grains_cm-1": {"50%": 84, "90%": 200}, "percent_of_heat_by_the_lowest_three_branches_in_100_nm_grains": 60, "lattice_thermal_diffusivity_mm2_per_s": 3.3, "isochoric_heat_capacity_MJ_per_m3_K": 2.72, "heat_carriers": {"median_free_path_nm": 75, "median_speed_km_per_s": 3.4, "median_lifetime_ps": 18, "percent_of_heat_capacity_that_carries_half_the_heat": 0.52}, "frequency_below_which_heat_is_carried_cm-1": {"50%": 63, "90%": 158}, "percent_of_heat_by_frequency_cm-1": {"0 to 50": 39, "50 to 75": 20, "75 to 100": 19, "100 to 125": 6, "125 to 150": 4, "150 to 175": 4, "175 to 200": 2, "200 to 225": 1, "over 225": 4}, "percent_of_heat_by_branch": {"1": 32, "2": 30, "3": 14, "4": 3, "5": 2, "6": 1, "7 to 96": 18}, "modes_that_carry_the_most_heat": [{"branch": 1, "at": "q = (1/5, 0, −1/3)", "equivalent_wavevectors": 2, "frequency_cm-1": 36, "speed_km_per_s": 3.3, "lifetime_ps": 110, "percent_of_heat": 5.6}, {"branch": 1, "at": "q = (0, 1/9, 0)", "equivalent_wavevectors": 2, "frequency_cm-1": 26, "speed_km_per_s": 3.4, "lifetime_ps": 160, "percent_of_heat": 5.1}, {"branch": 2, "at": "q = (0, 1/9, 0)", "equivalent_wavevectors": 2, "frequency_cm-1": 30, "speed_km_per_s": 4.0, "lifetime_ps": 88, "percent_of_heat": 3.8}, {"branch": 1, "at": "q = (1/5, 1/9, 0)", "equivalent_wavevectors": 4, "frequency_cm-1": 49, "speed_km_per_s": 3.8, "lifetime_ps": 35, "percent_of_heat": 3.7}, {"branch": 2, "at": "q = (1/5, 1/9, −1/3)", "equivalent_wavevectors": 4, "frequency_cm-1": 49, "speed_km_per_s": 3.6, "lifetime_ps": 36, "percent_of_heat": 3.5}, {"branch": 2, "at": "q = (1/5, 0, −1/3)", "equivalent_wavevectors": 2, "frequency_cm-1": 38, "speed_km_per_s": 3.4, "lifetime_ps": 62, "percent_of_heat": 3.3}, {"branch": 1, "at": "q = (1/5, 0, 0)", "equivalent_wavevectors": 2, "frequency_cm-1": 41, "speed_km_per_s": 3.9, "lifetime_ps": 47, "percent_of_heat": 3.3}, {"branch": 2, "at": "q = (1/5, 0, 0)", "equivalent_wavevectors": 2, "frequency_cm-1": 44, "speed_km_per_s": 4.0, "lifetime_ps": 39, "percent_of_heat": 3.0}], "heat_capacity_weighted_anharmonic_linewidth_percent_of_frequency": 1.5, "cubic_forces_at_classical_thermal_displacements_percent_of_harmonic": 17, "four_phonon_percent_of_heat_carrying_phonons_scattering": 6, "tunnelling_percent_of_conductivity": 5}, "structure": {"cell": {"a": 8.213, "b": 5.013, "c": 10.598, "beta": 130.09}, "sites": [["Li", "4e", 0.0016, 0.1921, 0.0863], ["Li", "4e", 0.4949, 0.2083, 0.3286], ["Fe", "4e", 0.2497, 0.2001, 0.4608], ["Si", "4e", 0.2493, 0.6914, 0.2913], ["O", "4e", 0.0333, 0.7016, 0.6132], ["O", "4e", 0.2481, 0.7154, 0.9388], ["O", "4e", 0.252, 0.1346, 0.7857], ["O", "4e", 0.4582, 0.6897, 0.8222]], "relaxed_in": "r²SCAN+U (U = 2.5 eV on Fe)", "starting_structure": "a calculated one from the Materials Project"}, "ground_state": {"method": "r²SCAN+U", "program": "dft", "energy_above_hull_meV_per_atom": 0, "magnetic_order": "antiferromagnetic"}, "notes_on_the_results": {"notes": ["The direction of the lowest principal value lies 6° from c.", "The forces are those of the antiferromagnetic state that was calculated, at 0 K. Its spins or orbitals then have less symmetry than the crystal, so the fit averages the force constants over their domains, and misses the harmonic forces by 0.3%. Heat that the spins carry is left out, and so is their scattering of phonons. That scattering would lower the lattice's part, above all where the spins are disordered. In our test at 300 K, MnF₂, MnO and MnTe, and NiO and Fe₂O₃ with a U, came out at 0.7 to 1.4 times their measured conductivities, but Cr₂O₃ at 3.4 times.", "The conductivity would be 6% higher without four-phonon scattering, and unchanged in the relaxation-time approximation.", "Our own correction for the longest sound waves, which phono3py's mesh samples poorly, gives 20% of the conductivity.", "The grains' walls are taken to scatter every phonon. The conductivity in grains includes 0.49 W/(m K) of tunnelling, which was calculated again with the walls' scattering added to the modes' widths. The values by axis within one grain include tunnelling.", "Tunnelling isn't calculated again for the mean values without four-phonon scattering and with one isotope of each element, but is held at 0.49 W/(m K).", "By the fitted force constants, the lowest optical mode at Γ is 105 cm⁻¹, moving the atoms mostly along c, with 66% of its kinetic energy on Fe and 23% on O (13% on O3); and the lowest mode of the waves that double the cell, at q = (1/2, 0, 1/2), is 68 cm⁻¹, with 40% of its kinetic energy on Fe, 37% on O (10% on O3) and 15% on Si. A mode can be low because its atoms are heavy, so these shares needn't show which atom is held most loosely.", "A separate calculation of its harmonic spectrum, by frozen waves, found no imaginary mode at its own wavevectors.", "The remaining notes are on the crystal's structure and ground state.", "The lowest calculated mixture of competing phases rests on the fitted energy of Fe, with which that metal's compounds are usually off by 0.1 eV for each of its atoms, and seldom by over 0.3. Alloys and other metal-rich compounds of Fe are left out in r²SCAN+U, and one of them might lower the mixture."]}, "run_times": {"this_property": ["Drawing of randomly displaced supercells: 7 s on 4 vCPUs (AMD EPYC).", "r²SCAN+U single point, 40 runs (spin-polarised): from 68 s (192 atoms, 4 k-points) to 6.4 min (320 atoms, 2 k-points) on 16 vCPUs, summing to 2.1 h.", "PBEsol+U single point, 3 runs (64 atoms, spin-polarised): from 30 s (18 k-points) to 80 s (72 k-points) on 16 vCPUs (Intel Xeon), summing to 2.5 min.", "PBEsol+U search for the lowest filling of the orbitals (64 atoms, 6 k-points, spin-polarised, light settings): 83 s on 16 vCPUs (Intel Xeon).", "PBEsol+U relaxation (64 atoms, 18 k-points, spin-polarised, 6 steps): 36 s on 16 vCPUs (Intel Xeon).", "PBEsol+U single point with band energies, 2 runs (64 atoms, 72 k-points, spin-polarised): 60 s (bands at 29 k-points) and 1.9 min (bands at 69 k-points) on 16 vCPUs (Intel Xeon).", "PBEsol+U DFPT permittivity and Born charges with their ground state (64 atoms, 30 k-points, further k-points of its own for the field's response, spin-polarised): 9.9 min on 16 vCPUs (Intel Xeon).", "phono3py and FourPhonon, phonon Boltzmann transport with three-phonon scattering and randomly sampled four-phonon processes, after a fit of force constants to given forces (32 atoms, 135 three-phonon q-points): 12 min on 16 vCPUs (AMD EPYC).", "Together these used 41 vCPU-hours."]}}